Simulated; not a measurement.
{"formula": "Y4GeN3", "space_group": "P6_3/mmc", "property": "plasma frequency and Fermi velocity", "method": {"name": "r²SCAN", "program": "The DFT code and BoltzTraP2 26.3.1", "known_error": "In our tests on 28 metals, its plasma frequencies missed the measured ones by 13% in the median and were mostly too high, most of all in the magnets Fe and FeSn, at 1.7 and 2.6 times the measured."}, "notes": ["BoltzTraP2 interpolated the bands from 2964 irreducible k-points. The sums over the Fermi surface are at 300 K, without spin–orbit coupling. The plasma frequency is Drude's, unscreened. All electrons are taken to have one mean free path λ, which isn't calculated. Correlations that make electrons heavier are left out."], "structure": {"cell": {"a": 3.49, "c": 25.625}, "sites": [["Y", "4e", 0, 0, 0.1611], ["Y", "4f", "1/3", "2/3", 0.0535], ["Ge", "2c", "1/3", "2/3", 0.25], ["N", "2a", 0, 0, 0], ["N", "4f", "1/3", "2/3", 0.6123]], "relaxed_in": "r²SCAN", "starting_structure": "a calculated one from the Open Quantum Materials Database"}, "values": {"plasma_frequency_eV": 3.18, "rms_fermi_velocity_1e5_m_per_s": 6.87, "resistivity_times_mean_free_path_1e-16_ohm_m2": 34.6, "lowest_plasma_frequency_eV": 1.3, "highest_plasma_frequency_eV": 3.79, "resistivity_times_mean_free_path_along_best_axis_1e-16_ohm_m2": 24.9, "resistivity_times_mean_free_path_along_worst_axis_1e-16_ohm_m2": 163}, "ground_state": {"method": "r²SCAN", "program": "dft", "energy_above_hull_meV_per_atom": 75, "magnetic_order": "none"}, "notes_on_the_results": {"notes": ["The plasma frequency is 3.79 eV in the ab plane and 1.30 along c, with a root mean square of 3.18. On their own k-mesh, these sums have 0.14 states per eV and atom at the Fermi level.", "The resistivity times λ is 24.9 × 10⁻¹⁶ Ω m² in the ab plane and 163 along c, with a harmonic mean of 34.6."]}, "run_times": {"this_property": ["r²SCAN single point with band energies, 12 runs (16 atoms, 242 k-points): from 7 s (bands at 42 k-points) to 55 s (bands at 1,482 k-points) on 16 vCPUs (AMD EPYC), summing to 5.8 min.", "BoltzTraP2, band interpolation and Boltzmann transport, 6 runs (16 atoms, 6 bands): from 5 s (80 irreducible k-points) to 91 s (2,964 irreducible k-points) on 4 vCPUs (AMD EPYC), summing to 2.2 min.", "Together these used 1.7 vCPU-hours."]}}